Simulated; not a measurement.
{"material": "amorphous Ti₆₅Hf₂₅Y₁₀ oxide", "nominal_atomic_percent": {"Hf": 8.47, "O": 66.1, "Ti": 22.03, "Y": 3.39}, "how_its_cells_were_made": "The learned potential PET-MAD-S 1.6 cooled 6 melts of about 100 atoms (starting temperature 3700 to 4100 K) at 82 to 91 K/ps, with its pressure corrected to DFT's, to 45% of their starting temperature, and then to 300 K in a few ps. VASP, in r²SCAN+rVV10 without spin, then relaxed each glass's atoms and volume at 0 K. Springs kept the hot anions from pairing. So fast a quench leaves more disorder than a real glass has, and the composition may really crystallise or unmix.", "cell": "Number 1 of 6. One cell's values scatter about the glass's.", "atoms_in_the_cell": {"Hf": 8, "O": 66, "Ti": 22, "Y": 4}, "structure": {"method": "A learned potential's quench, last relaxed in r²SCAN+rVV10 by our DFT code.", "cubic_cell_side_angstrom": 10.606, "positions_angstrom": {"Hf": [[9.58, 3.49, 4.27], [5.24, 10.05, 10.14], [5.22, 6.35, 0.26], [4.42, 3.07, 0.48], [9.93, 2.24, 9.77], [1.16, 9.8, 4.81], [10.25, 7.81, 7.04], [10.53, 7.22, 3.68]], "O": [[9.01, 1.32, 8.02], [9.01, 1.62, 5.23], [4.12, 6.31, 7.78], [5.03, 8.57, 6.6], [7.51, 8.13, 7.55], [4.98, 4.0, 6.51], [9.08, 8.67, 0.84], [6.84, 6.99, 1.25], [8.62, 7.23, 2.93], [0.66, 2.26, 8.14], [0.36, 3.72, 0.09], [9.36, 6.05, 7.54], [4.09, 9.45, 2.74], [3.04, 9.57, 5.57], [0.3, 2.59, 3.03], [8.46, 3.58, 9.38], [1.04, 8.84, 0.79], [5.45, 3.77, 4.08], [0.89, 7.77, 5.46], [8.16, 10.39, 2.76], [4.74, 1.0, 0.78], [6.88, 0.73, 10.0], [3.46, 2.54, 2.29], [9.02, 7.63, 5.36], [0.55, 0.55, 10.29], [2.75, 4.0, 7.76], [8.93, 1.4, 0.76], [2.38, 4.86, 2.03], [2.81, 3.45, 4.64], [5.18, 10.59, 8.21], [0.08, 5.27, 4.24], [2.82, 8.56, 8.35], [7.83, 4.63, 4.33], [7.5, 4.06, 7.07], [6.38, 8.28, 3.88], [10.56, 6.4, 1.62], [3.79, 1.14, 4.33], [5.35, 8.04, 9.6], [1.21, 1.2, 5.23], [9.04, 6.31, 10.13], [3.2, 9.76, 0.06], [1.46, 6.46, 10.13], [5.13, 4.77, 1.77], [8.26, 4.55, 1.78], [3.73, 1.57, 6.9], [10.53, 10.03, 6.48], [10.34, 9.28, 3.55], [3.91, 4.97, 10.07], [6.01, 0.88, 3.08], [0.13, 8.61, 8.94], [1.98, 7.97, 3.24], [2.25, 0.23, 8.22], [7.96, 2.38, 3.18], [10.58, 3.34, 5.98], [3.77, 7.28, 1.16], [3.55, 5.9, 4.39], [2.85, 2.36, 10.01], [6.35, 5.75, 8.96], [7.54, 10.02, 5.51], [6.25, 1.72, 5.7], [6.41, 2.73, 1.16], [1.27, 6.44, 7.44], [1.8, 0.26, 2.83], [6.3, 6.47, 5.98], [5.32, 3.04, 9.12], [6.43, 9.61, 1.13]], "Ti": [[2.53, 6.81, 8.6], [10.25, 1.37, 6.64], [5.85, 7.46, 7.87], [6.56, 4.71, 5.66], [1.61, 9.84, 9.67], [7.45, 0.86, 4.45], [3.7, 10.02, 7.24], [8.18, 5.16, 8.55], [1.13, 5.15, 0.79], [4.29, 0.69, 2.61], [2.46, 2.18, 8.32], [6.84, 3.74, 2.69], [8.52, 6.21, 1.35], [2.75, 8.65, 1.72], [10.3, 7.73, 10.53], [1.88, 1.95, 3.64], [4.51, 2.37, 5.46], [7.18, 0.97, 1.25], [7.36, 8.21, 5.62], [7.43, 8.68, 2.37], [4.49, 4.47, 8.25], [3.74, 4.53, 3.27]], "Y": [[10.31, 10.54, 1.76], [6.85, 1.84, 8.04], [1.56, 4.87, 5.88], [4.21, 7.99, 4.53]]}}, "density": {"method": "The volume that VASP's r²SCAN+rVV10 gave after the learned potential's quench.", "known_error": "It was 4% from the measured density (root mean square) in 45 oxide glasses and dense films.", "g_per_cm3": 5.42}, "thermal_conductivity": {"method": "Calculated by the harmonic theory of Allen and Feldman, in r²SCAN+rVV10 without spin, by our plane-wave PAW DFT code. That relaxed the cell's atoms again at its volume, to 0.003 eV/Å, and found its force constants by perturbation theory, at 500 eV and Γ. They were interpolated to 4×4×4 wavevectors, with the long-ranged forces of the Born charges. A mode's diffusivity sums its couplings to the others by the heat flux, and we gave that sum's delta function a Gaussian's standard deviation of 1.2 meV, which is four spacings of the lower half of the modes. The modes have Bose–Einstein statistics, and the structure is frozen at every temperature. Anharmonicity, the long free paths of sound waves, any electrons' heat and a film's interfaces are left out.", "known_error": "It usually reads low, and it failed its check on films. For about 55 bulk oxide glasses at room temperature, it gave a median 0.8 of the measured value, and 0.65 to 1.1 for eight in ten. About a quarter of those were measured as diffusivities, which we multiplied by our own heat capacities. For 19 oxide and nitride films the median was 0.8 too, but that range was 0.5 to 1.6, and it predicted the changes between one laboratory's films no better than assuming none. In–Zn and In–Ga–Zn oxides read 0.45 to 0.75, and no oxide of Hf or Zr could be checked. Other temperatures are nearly unchecked, and the cold values can be much lower still, as Si₃N₄'s was at 100 K.", "at_300_k_w_per_m_k": 0.972, "along_x_y_and_z_at_300_k_w_per_m_k": [0.982, 0.985, 0.949], "by_temperature_w_per_m_k": {"100 K": 0.442, "150 K": 0.639, "200 K": 0.786, "250 K": 0.894, "300 K": 0.972, "400 K": 1.07, "500 K": 1.13, "600 K": 1.16}}, "dielectric_response": {"method": "Perturbation theory in r²SCAN+rVV10 by our DFT code, on a shifted 2×2×2 mesh, with the ions' part from the harmonic modes at Γ. One soft mode can dominate that part in a cell.", "known_error": "These weren't themselves checked against measurements. In 356 oxide cells both constants were a median 2% above those of a method in VASP, whose static constant erred by about 25% against measured oxides. That one was 1.6 to 1.8 times too high for five of nine films with much La or Zr, and only 0.4 to 0.6 of the four highest measured constants, those of Nb₂O₅, SrTa₂O₆, LaLuO₃ and a bismuth borate.", "electronic_dielectric_constant": 4.98, "static_dielectric_constant": 26.3, "mean_born_charges_e": {"Hf": 5.47, "O": -2.59, "Ti": 5.04, "Y": 4.12}}, "run_times": ["r²SCAN+rVV10 relaxation, perturbation theory with a field and Allen–Feldman sums in our DFT code (100 atoms): 590 s on 16 vCPUs (AMD EPYC)."]}